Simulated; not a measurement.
{"formula": "La2RhPt3Ge4", "space_group": "P-4m2", "property": "electric field gradients and quadrupole couplings", "method": {"name": "r²SCAN", "program": "dft", "known_error": "In our tests on 74 crystals, none a known magnet or with a U, 83 quadrupole couplings lay typically 10% from the measured ones, but small ones can be far off, and in four salts with nearly degenerate d orbitals Fe's Mössbauer splittings were mostly 1.6 to 3 times too large."}, "notes": ["Spin–orbit coupling is left out, which can move the gradients at and beside Pt. In our tests it moved some heavy elements' by next to nothing, and Bi's in Bi₂Se₃ by over half.", "The gradients are those of the magnetic state, whose order, uneven filling of the orbitals or slight distortion can give a site a gradient or an asymmetry that the structure's symmetry forbids.", "The remaining notes are on the crystal's structure and ground state.", "The magnetic orders were compared without spin–orbit coupling, which is strong on Rh, and can change which is lowest."], "caution": "Some of these results are doubtful; see the notes after them.", "structure": {"cell": {"a": 4.349, "c": 10.163}, "sites": [["La", "2g", 0, 0.5, 0.2549], ["Rh", "1a", 0, 0, 0], ["Pt", "1b", 0.5, 0.5, 0], ["Pt", "2g", 0, 0.5, 0.6252], ["Ge", "1c", 0.5, 0.5, 0.5], ["Ge", "1d", 0, 0, 0.5], ["Ge", "2g", 0, 0.5, 0.872]], "relaxed_in": "r²SCAN", "starting_structure": "a calculated one from the Alexandria database"}, "values": {"sites": null}, "ground_state": {"method": "r²SCAN", "program": "dft", "energy_above_hull_meV_per_atom": 13, "magnetic_order": "ferromagnetic", "kind_of_order_is_decided_in_this_method": false}, "notes_on_the_results": {"notes": ["The gradients are for atoms at rest. Vzz is the tensor's principal value of largest size, in 10²¹ V/m², and η its asymmetry. A site's number counts its element's sites in the structure's order. None is given as a value, since a gradient at Pt didn't settle.", "The gradient at Pt1 didn't settle, since its Vzz of about −0.06 changes by 0.06 on a coarser mesh of k-points.", "The gradient at Pt2 didn't settle, since its Vzz of about −0.33 changes by 0.20 on a coarser mesh of k-points.", "Vzz at other sites: La +3.84, Rh −1.69, Ge1 −7.98, Ge2 −7.84, Ge3 +1.32 (with η = 0.86, so of unsure sign).", "At another element's site that isn't called unsure, a coarser mesh of k-points may change the gradient by up to a quarter, or by 0.04 × 10²¹ V/m² where it is small.", "The remaining notes are on the crystal's structure and ground state.", "The magnetic order is undecided, since the lowest states are too close to rank with confidence. DFT often gives a metal weak moments that the real one lacks, so this one's may not be real.", "Spin–orbit coupling takes the ground state's largest spin moment from 0.37 to 0.10 μB."]}, "run_times": {"this_property": ["r²SCAN single point with electric field gradients, 2 runs (10 atoms, spin-polarised, 800 eV cutoff): 2.9 min (968 k-points) and 3.7 min (2,048 k-points) on 16 vCPUs (AMD EPYC)."]}}